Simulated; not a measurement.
{"formula": "CoFeSb4O12", "space_group": "Cmmm", "property": "orbital make-up of the electronic states", "method": {"name": "r²SCAN+U (U = 2.3 eV on Co and 2.5 eV on Fe), with Löwdin's projections of the states", "program": "our DFT code", "known_error": "In our tests on eleven compounds of Cr to Ni, VASP's U, which acts on other orbitals than our DFT code's, gave the d states 1 to 9 points more of the valence edge, in one made the lowest empty state another band's, and moved the d states' centre up by up to 0.4 eV and the anion's p down by up to 0.6 in the five where those were compared, while another choice of orbitals often changes a share by 10 to 60% of itself."}, "notes": ["Our DFT code projects the states on free atoms' orbitals, made orthogonal by Löwdin's method, and our own script averages over energy, so counts and shares are approximate.", "A shell's centre is the mean energy of the middle 80% of its filled states, over all its element's atoms, and its marks are the means around their 10% and 90% points. Its count includes its share of the bonds, so a formally empty shell has one too.", "What a shell has below the lowest energy that is counted, as in the 2s bands of N, O and F, is left out, so its count can be short.", "Energies are from the valence-band top, and states are counted down to −12 eV, or −17 for Sb 5s. A shell may have gaps between its marks, so its centre is a mean and needn't be a level. Weight in a distant band can pull a mark far out, and the centre too.", "The U lowers the filled states of the shell that it acts on and raises the empty ones, so these figures depend on its size.", "The shares of the highest filled and the lowest empty state are means over any states that are degenerate with them. Those within 0.3 eV can differ, since a flatter band nearby can outweigh that state.", "The rest of the states lies in shells that aren't named, such as most elements' outer s, or in no orbital, as between the atoms. Most metals' empty p shells aren't projected on, so their neighbours' counts and shares take in part of that weight.", "These states are calculated without spin–orbit coupling, which would split Sb 5p.", "The remaining notes are on the crystal's structure and ground state.", "In our tests on oxides, the gap in r²SCAN with a U missed measured ones by 0.5 eV on average, and was about as often too wide as too narrow.", "r²SCAN+U can choose the wrong magnetic order, or give one to a crystal that really has none."], "caution": "The crystal's structure or ground state is in some doubt; see the notes after the results.", "values": {"filled_shells": {"Co 3d": {"electrons_per_atom": 7.2, "centre_eV": -3.27, "lower_mark_eV": -6.2, "upper_mark_eV": -1.3}, "Fe 3d": {"electrons_per_atom": 6.1, "centre_eV": -3.11, "lower_mark_eV": -6.1, "upper_mark_eV": -0.2}, "Sb 5s": {"electrons_per_atom": 0.7, "centre_eV": -10.17, "lower_mark_eV": -11.5, "upper_mark_eV": -7.0}, "Sb 5p": {"electrons_per_atom": 1.1, "centre_eV": -6.73, "lower_mark_eV": -8.6, "upper_mark_eV": -4.4}, "O 2p": {"electrons_per_atom": 5.1, "centre_eV": -4.53, "lower_mark_eV": -8.1, "upper_mark_eV": -2.4}}, "shares_within_0.3_eV_of_the_valence_band_top_percent": {"Fe 3d": 92, "O 2p": 4, "Sb 5s": 2, "the rest": 2}, "shares_within_0.3_eV_of_the_conduction_band_bottom_percent": {"Sb 5s": 42, "O 2p": 22, "Sb 5p": 1, "the rest": 35}, "shares_of_the_highest_filled_state_percent": {"Fe 3d": 93, "O 2p": 4, "Sb 5s": 1, "the rest": 1}, "shares_of_the_lowest_empty_state_percent": {"Sb 5s": 44, "O 2p": 18, "the rest": 38}}, "structure": {"cell": {"a": 6.613, "b": 6.622, "c": 9.358}, "sites": [["Co", "2a", 0, 0, 0], ["Fe", "2c", 0.5, 0, 0.5], ["Sb", "4k", 0, 0, 0.3315], ["Sb", "4l", 0, 0.5, 0.167], ["O", "4g", 0.3104, 0, 0], ["O", "4j", 0, 0.188, 0.5], ["O", "8n", 0, 0.1992, 0.1731], ["O", "8o", 0.3003, 0, 0.3251]], "relaxed_in": "r²SCAN+U (U = 2.3 eV on Co and 2.5 eV on Fe)", "starting_structure": "a guess, made by putting other elements into another crystal's structure, and relaxing or resizing it with learned potentials"}, "ground_state": {"method": "r²SCAN+U", "program": "our DFT code", "energy_above_hull_meV_per_atom": 0, "magnetic_order": "antiferromagnetic"}, "notes_on_the_results": {"notes": ["The remaining notes are on the crystal's structure and ground state.", "The electrons with a U may settle in several states, and this is the lowest that a search found in this cell.", "The ground state's band edges weren't searched for again with spin–orbit coupling, so its gap with that may be too wide."]}, "run_times": {"this_property": ["Our DFT code, r²SCAN+U single point with density of states (36 atoms, 54 k-points, 432-point k-mesh for the density of states, spin-polarised): 7.0 min on 16 vCPUs (AMD EPYC)."]}}